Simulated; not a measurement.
{"material": "amorphous Si₀.₇Y₀.₃O₁.₁₃N₀.₄₈ on GaN", "family": "amorphous insulators on GaN and silicon carbide", "design": {"channel": "GaN", "host": "Si", "guest": "Y", "share": 0.3, "nitrogen": 0.3}, "what": "one cell of amorphous Si₀.₇Y₀.₃O₁.₁₃N₀.₄₈", "formula": "Y13N21O50Si31", "method": "Quenched from the melt with the learned potential PET-MAD, which also gave the vibrations, and relaxed with its cell in r²SCAN (our DFT code). The gap with vibrations is from one snapshot, so its difference from the gap at rest is noisy. A gap is at Γ. It passes over one filled level for every 20 anions, and up to as many empty ones that are spread over fewer than ten atoms. The optical permittivity is from r²SCAN in VASP.", "check_against_measurements": {"summary": "Barriers for holes were compared with 18 photoemission values from three groups, mostly of simple oxides on GaN. A change of insulator within one group's values was 0.63 eV off, against 1.03 eV for predicting no change, but among the metal oxides alone it was hardly better than predicting no change. Barriers for electrons failed the same check (1.6 eV off, no better than no change), and oxynitrides, the interface's own dipole and the other properties are unchecked.", "properties": {"barrier for holes": {"bar": "missed, with an error in a change of 0.63 eV, where 0.5 was allowed and predicting no change gives 1.03", "least_change_taken_as_resolved": "0.65 eV"}}, "failed": {"barrier for electrons": "an error in a change of 1.63 eV, against a bar of 0.50 and 1.60 for predicting no change"}}, "known_limit": "Against 12 measured cases on GaN and SiC, ten of this method's conduction edges were within about 0.8 eV, as often high as low. MgO's was about 3 eV too low, and that of an oxide of Al and Ti 1.5 eV too high. So a change in the barrier for electrons between insulators was no better than predicting none.", "caveats": ["By our own rule, a cell is partly crystallised if its cations' strongest Bragg peak is over half a perfect crystal's. Glassy ones have 0.15 to 0.4 of it, and some lie between.", "The hybrid's gaps of these glasses can miss those of real films by about 2 eV either way. Silica's is 9.9 eV against a measured 8.9 (Afanas'ev and Stesmans, 2000), and MgO's barriers on GaN are 2.3 eV for holes and 0.1 for electrons, against a measured 1.2 and 2.8 (Supardan and colleagues, 2019)."], "quench_ps": 13.8, "partly_crystallised": false, "density_g_cm3": 3.327, "optical_permittivity_zz": 3.145, "gap_ev": {"r2scan": 3.806, "hse06": 4.751, "dielectric_dependent_pbe0": 6.095, "dielectric_dependent_pbe0_with_vibrations": 6.075}, "cations": {"Si": {"anions_around": 4.0, "median_bond_angstrom": 1.665}, "Y": {"anions_around": 6.692, "median_bond_angstrom": 2.352}}, "largest_force_left_ev_angstrom": 0.035, "structure_from_learned_potential": {"lattice_angstrom": [[11.582, 0.0, 0.0], [0.0, 11.582, 0.0], [0.0, 0.0, 11.582]], "sites_fractional": [["N", 0.4708, 0.4504, 0.0863], ["Y", 0.1594, 0.7188, 0.204], ["Y", 0.4468, 0.5258, 0.7389], ["O", 0.4152, 0.0166, 0.1818], ["O", 0.7757, 0.5797, 0.0317], ["N", 0.6231, 0.2843, 0.9735], ["O", 0.6949, 0.748, 0.8968], ["Si", 0.6183, 0.7218, 0.2716], ["O", 0.3356, 0.8675, 0.4787], ["N", 0.5313, 0.0233, 0.4334], ["N", 0.8539, 0.9238, 0.8803], ["O", 0.7994, 0.1089, 0.1919], ["O", 0.3771, 0.6495, 0.0103], ["O", 0.8392, 0.0916, 0.6765], ["N", 0.4087, 0.8757, 0.989], ["Y", 0.4942, 0.7618, 0.5507], ["Y", 0.8006, 0.9498, 0.0703], ["O", 0.1893, 0.0867, 0.0168], ["O", 0.968, 0.6464, 0.9464], ["Y", 0.4452, 0.9459, 0.8105], ["Si", 0.4976, 0.5951, 0.0537], ["Si", 0.2105, 0.8121, 0.5084], ["Si", 0.515, 0.5505, 0.4137], ["O", 0.5331, 0.2791, 0.2326], ["Si", 0.0469, 0.3097, 0.877], ["O", 0.456, 0.9465, 0.6235], ["Si", 0.1797, 0.0809, 0.8786], ["Si", 0.8347, 0.2214, 0.7262], ["Si", 0.317, 0.7654, 0.9558], ["O", 0.8173, 0.8066, 0.692], ["N", 0.2728, 0.457, 0.6643], ["O", 0.023, 0.0088, 0.5261], ["O", 0.0386, 0.1727, 0.1757], ["O", 0.9059, 0.2007, 0.3822], ["N", 0.5719, 0.5488, 0.9284], ["Si", 0.9435, 0.4786, 0.2474], ["O", 0.4524, 0.4688, 0.3204], ["O", 0.192, 0.7755, 0.021], ["O", 0.1306, 0.2864, 0.6142], ["Y", 0.475, 0.2027, 0.3986], ["N", 0.8826, 0.4851, 0.3807], ["Si", 0.8972, 0.6457, 0.0698], ["N", 0.3147, 0.7582, 0.8051], ["O", 0.3051, 0.8297, 0.2549], ["Si", 0.7479, 0.8523, 0.8163], ["N", 0.075, 0.3897, 0.2639], ["N", 0.5247, 0.6902, 0.3755], ["O", 0.176, 0.8746, 0.632], ["Si", 0.6464, 0.9412, 0.3957], ["Si", 0.7872, 0.7809, 0.5529], ["Si", 0.7672, 0.5653, 0.4083], ["Si", 0.5767, 0.2413, 0.838], ["N", 0.0805, 0.4299, 0.8103], ["O", 0.1455, 0.2124, 0.8373], ["O", 0.0546, 0.3196, 0.015], ["Si", 0.3046, 0.9668, 0.2607], ["O", 0.6455, 0.4902, 0.4154], ["Si", 0.9955, 0.9151, 0.4317], ["Si", 0.44, 0.384, 0.2118], ["O", 0.2402, 0.5612, 0.2235], ["O", 0.2251, 0.4693, 0.4291], ["O", 0.2996, 0.0712, 0.8096], ["Y", 0.9714, 0.9523, 0.696], ["N", 0.4329, 0.5545, 0.5353], ["O", 0.9065, 0.8208, 0.4901], ["Si", 0.5336, 0.4014, 0.9578], ["Si", 0.4821, 0.9509, 0.0808], ["O", 0.9424, 0.9723, 0.3149], ["O", 0.8747, 0.7836, 0.0883], ["O", 0.6362, 0.9225, 0.7689], ["O", 0.5195, 0.1223, 0.7915], ["O", 0.0731, 0.741, 0.7646], ["Y", 0.0191, 0.8316, 0.9455], ["O", 0.6363, 0.4538, 0.6372], ["Si", 0.6983, 0.5809, 0.666], ["O", 0.1773, 0.0039, 0.2186], ["Y", 0.9875, 0.3429, 0.4696], ["O", 0.1123, 0.8295, 0.406], ["O", 0.5682, 0.6782, 0.1435], ["Y", 0.7158, 0.2738, 0.1442], ["O", 0.583, 0.6602, 0.6888], ["O", 0.9994, 0.9745, 0.0754], ["O", 0.8326, 0.315, 0.6086], ["Y", 0.6361, 0.0536, 0.6274], ["N", 0.2316, 0.6795, 0.5744], ["Si", 0.2028, 0.7538, 0.7111], ["O", 0.0912, 0.9839, 0.8368], ["N", 0.775, 0.5604, 0.7869], ["Si", 0.0129, 0.3074, 0.1496], ["N", 0.9793, 0.6031, 0.1814], ["Si", 0.2125, 0.4426, 0.2874], ["O", 0.6088, 0.9877, 0.0534], ["O", 0.3225, 0.0484, 0.3767], ["O", 0.6423, 0.8649, 0.2723], ["O", 0.7428, 0.6622, 0.3044], ["O", 0.3747, 0.1387, 0.5581], ["Si", 0.3963, 0.0031, 0.5], ["Si", 0.686, 0.3253, 0.6152], ["Si", 0.7098, 0.6073, 0.909], ["Si", 0.0975, 0.0596, 0.1208], ["O", 0.9231, 0.2518, 0.8289], ["Si", 0.1292, 0.4162, 0.6729], ["N", 0.7707, 0.6332, 0.5456], ["N", 0.4683, 0.3499, 0.8282], ["Y", 0.9664, 0.5797, 0.7677], ["O", 0.3069, 0.3399, 0.2421], ["O", 0.7473, 0.0398, 0.3962], ["O", 0.6122, 0.2488, 0.5259], ["Y", 0.3071, 0.2369, 0.7049], ["Si", 0.8574, 0.0892, 0.321], ["O", 0.0367, 0.4925, 0.5993], ["N", 0.6902, 0.2491, 0.7428], ["Si", 0.2866, 0.538, 0.54], ["N", 0.6713, 0.8601, 0.5157], ["N", 0.88, 0.3687, 0.1627]]}, "structure_after_r2scan": {"lattice_angstrom": [[11.441, -0.083, -0.181], [-0.083, 11.712, -0.427], [-0.181, -0.427, 11.644]], "sites_fractional": [["N", 0.466, 0.4483, 0.0759], ["Y", 0.1457, 0.7159, 0.1923], ["Y", 0.4567, 0.5191, 0.7288], ["O", 0.418, 0.0264, 0.203], ["O", 0.7763, 0.5846, 0.0265], ["N", 0.6281, 0.2908, 0.9644], ["O", 0.6932, 0.7498, 0.9026], ["Si", 0.6203, 0.7172, 0.2774], ["O", 0.3319, 0.8643, 0.4765], ["N", 0.5318, 0.0105, 0.4405], ["N", 0.8503, 0.9267, 0.8971], ["O", 0.7987, 0.0997, 0.2066], ["O", 0.3789, 0.6548, 0.0099], ["O", 0.8378, 0.0887, 0.6796], ["N", 0.4126, 0.8828, 0.9988], ["Y", 0.4923, 0.7592, 0.5546], ["Y", 0.8076, 0.9409, 0.0839], ["O", 0.1939, 0.0949, 0.0166], ["O", 0.9779, 0.6415, 0.951], ["Y", 0.4427, 0.9457, 0.8187], ["Si", 0.4948, 0.5918, 0.0515], ["Si", 0.2092, 0.8082, 0.5114], ["Si", 0.5125, 0.5511, 0.4058], ["O", 0.5209, 0.2759, 0.2209], ["Si", 0.0487, 0.3146, 0.872], ["O", 0.4529, 0.9435, 0.6301], ["Si", 0.18, 0.0838, 0.8786], ["Si", 0.8324, 0.2242, 0.7148], ["Si", 0.3205, 0.7686, 0.9583], ["O", 0.8172, 0.8073, 0.7018], ["N", 0.2772, 0.4677, 0.6589], ["O", 0.0321, 0.0097, 0.5367], ["O", 0.0167, 0.1761, 0.1439], ["O", 0.9215, 0.1927, 0.3909], ["N", 0.5695, 0.5473, 0.9254], ["Si", 0.9338, 0.4765, 0.2444], ["O", 0.4464, 0.476, 0.3035], ["O", 0.1932, 0.7738, 0.0164], ["O", 0.1409, 0.2864, 0.6102], ["Y", 0.4761, 0.1822, 0.3843], ["N", 0.8827, 0.4846, 0.3796], ["Si", 0.9022, 0.643, 0.0694], ["N", 0.3178, 0.7641, 0.8084], ["O", 0.2738, 0.8515, 0.2432], ["Si", 0.745, 0.8514, 0.8248], ["N", 0.0669, 0.3902, 0.2551], ["N", 0.5255, 0.6895, 0.3772], ["O", 0.1762, 0.8701, 0.6384], ["Si", 0.6505, 0.935, 0.4052], ["Si", 0.7881, 0.7795, 0.5613], ["Si", 0.7673, 0.564, 0.4083], ["Si", 0.5804, 0.2414, 0.8289], ["N", 0.0945, 0.4279, 0.8103], ["O", 0.1366, 0.207, 0.8351], ["O", 0.0502, 0.3345, 0.0097], ["Si", 0.2933, 0.9838, 0.2654], ["O", 0.6429, 0.4914, 0.4065], ["Si", 0.9963, 0.9129, 0.4403], ["Si", 0.4325, 0.3822, 0.1977], ["O", 0.2307, 0.569, 0.2328], ["O", 0.2189, 0.4629, 0.4236], ["O", 0.3016, 0.0758, 0.8128], ["Y", 0.9694, 0.9516, 0.6952], ["N", 0.433, 0.5542, 0.5262], ["O", 0.9093, 0.827, 0.5086], ["Si", 0.5343, 0.4014, 0.9499], ["Si", 0.4841, 0.9649, 0.0949], ["O", 0.9393, 0.9628, 0.3249], ["O", 0.8939, 0.7816, 0.0949], ["O", 0.6308, 0.9121, 0.7728], ["O", 0.5327, 0.1128, 0.8004], ["O", 0.0748, 0.7338, 0.7629], ["Y", 0.0211, 0.8303, 0.9436], ["O", 0.6395, 0.4522, 0.6285], ["Si", 0.7014, 0.5814, 0.6629], ["O", 0.1858, 0.0605, 0.2277], ["Y", 0.9995, 0.3497, 0.4581], ["O", 0.1068, 0.8235, 0.4107], ["O", 0.5717, 0.6714, 0.1469], ["Y", 0.706, 0.2534, 0.1385], ["O", 0.5859, 0.6591, 0.6868], ["O", 0.0175, 0.9634, 0.0864], ["O", 0.8332, 0.3097, 0.6016], ["Y", 0.6326, 0.0442, 0.6401], ["N", 0.2328, 0.6793, 0.571], ["Si", 0.2042, 0.7521, 0.711], ["O", 0.0919, 0.98, 0.8399], ["N", 0.7763, 0.5641, 0.7859], ["Si", 0.0006, 0.3109, 0.1357], ["N", 0.9731, 0.5955, 0.1824], ["Si", 0.2061, 0.4461, 0.2787], ["O", 0.6109, 0.0103, 0.0747], ["O", 0.319, 0.0484, 0.3933], ["O", 0.6476, 0.858, 0.2783], ["O", 0.746, 0.6608, 0.3124], ["O", 0.393, 0.1369, 0.5698], ["Si", 0.3991, 0.9988, 0.5076], ["Si", 0.6855, 0.3227, 0.6006], ["Si", 0.7076, 0.6099, 0.9068], ["Si", 0.1016, 0.071, 0.117], ["O", 0.9177, 0.2669, 0.8215], ["Si", 0.1382, 0.4163, 0.6731], ["N", 0.774, 0.633, 0.5483], ["N", 0.4692, 0.3439, 0.816], ["Y", 0.9716, 0.5725, 0.7717], ["O", 0.295, 0.3465, 0.2192], ["O", 0.75, 0.0372, 0.4094], ["O", 0.612, 0.2563, 0.4982], ["Y", 0.3068, 0.232, 0.7066], ["Si", 0.8582, 0.0822, 0.3338], ["O", 0.0391, 0.4867, 0.6042], ["N", 0.6837, 0.2482, 0.7238], ["Si", 0.2861, 0.5386, 0.5352], ["N", 0.6743, 0.8582, 0.5225], ["N", 0.8649, 0.3635, 0.1574]]}, "run_times": ["r²SCAN and HSE06 on the channel's crystal in our DFT code (4 atoms): 11 s on 16 vCPUs (Intel Xeon).", "melt, quench and vibrations of the glass with PET-MAD, 6 runs (115 atoms): 2,592 to 3,062 s each on 4 vCPUs (AMD EPYC).", "r²SCAN relaxation of the glass in our DFT code, 6 runs (115 atoms): 196 to 542 s each on 16 vCPUs (Intel Xeon).", "levels of the glass in our DFT code, once with HSE06 and twice with dielectric-dependent PBE0, 6 runs (115 atoms): 278 to 469 s each on 16 vCPUs (Intel Xeon).", "melt and quench of the insulator on the channel with PET-MAD, 10 runs (298 atoms): 813 to 1,959 s each on 16 vCPUs (AMD EPYC, Intel Xeon).", "r²SCAN relaxation of the stack in our DFT code, 10 runs (388 atoms): 328 to 979 s each on 16 vCPUs (Intel Xeon)."]}